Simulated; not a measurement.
{"formula": "Rb2VSe5", "space_group": "C2", "property": "electric field gradients and quadrupole couplings", "method": {"name": "r²SCAN+rVV10", "program": "dft", "known_error": "In our tests on 74 crystals, none a known magnet or with a U, 83 quadrupole couplings lay typically 10% from the measured ones, but small ones can be far off, and in four salts with nearly degenerate d orbitals Fe's Mössbauer splittings were mostly 1.6 to 3 times too large."}, "notes": ["The gradients are for atoms at rest. Vzz is the tensor's principal value of largest size. A coupling is the size of eQVzz/h, for the isotope's tabulated quadrupole moment Q (Stone, IAEA, INDC(NDS)-0833, 2021). A site's number counts its element's sites in the structure's order.", "The gradients are those of the magnetic state, whose order, uneven filling of the orbitals or slight distortion can give a site a gradient or an asymmetry that the structure's symmetry forbids. Where it makes a site's atoms differ, the largest is given. An NQR line leaves out the hyperfine field of that order, which would split it.", "The remaining notes are on the crystal's structure and ground state.", "Without a U, the gap in r²SCAN+rVV10 of a compound with moments on an open d shell can be several times too narrow.", "r²SCAN+rVV10 can choose the wrong magnetic order, or give one to a crystal that really has none."], "values": {"sites": {"Rb": {"Vzz_1e21_V_per_m2": 1.7, "asymmetry": 0.62, "isotope": "87Rb", "quadrupole_coupling_size_MHz": 5.5, "highest_NQR_line_MHz": 2.92}, "V": {"Vzz_1e21_V_per_m2": 5.0, "asymmetry": 0.25, "Vzz_axis": "along b (towards a neighbouring Se)", "isotope": "51V", "quadrupole_coupling_size_MHz": 6.28, "highest_NQR_line_MHz": 1.34}, "Se1": {"Vzz_1e21_V_per_m2": 4.27, "asymmetry": 0.6}, "Se2": {"Vzz_1e21_V_per_m2": 47.8, "asymmetry": 0.24}, "Se3": {"Vzz_1e21_V_per_m2": 48.0, "asymmetry": 0.27}}}, "structure": {"cell": {"a": 15.102, "b": 6.851, "c": 5.193, "beta": 107.16}, "sites": [["Rb", "4c", 0.1551, 0, 0.6459], ["V", "2a", 0, 0.3849, 0], ["Se", "2a", 0, 0.0559, 0], ["Se", "4c", 0.1155, 0.5497, 0.3653], ["Se", "4c", 0.1328, 0.471, 0.8332]], "relaxed_in": "r²SCAN+rVV10", "starting_structure": "a calculated one from the Alexandria database"}, "ground_state": {"method": "r²SCAN+rVV10", "program": "dft", "energy_above_hull_meV_per_atom": 56, "magnetic_order": "antiferromagnetic"}, "notes_on_the_results": {"notes": ["By Löwdin's projections, V's d orbitals hold 3.73 electrons, and dxy + dx²−y² − (dxz + dyz)/2 − dz² is +0.30, with z along the axis of Vzz. These counts move charge from anions to cations, so they compare only between sites with like neighbours, and to about 0.03 electron. A positive imbalance makes Vzz more positive, but uneven p orbitals, which aren't counted, often outweigh it."]}, "run_times": {"this_property": ["r²SCAN+rVV10 single point with electric field gradients (16 atoms, 72 k-points, spin-polarised): 85 s on 16 vCPUs (Intel Xeon).", "r²SCAN+rVV10 single point (16 atoms, 72 k-points, spin-polarised): 1.8 min on 16 vCPUs (Intel Xeon).", "Together these used 51 vCPU-minutes."]}}